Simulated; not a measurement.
{"formula": "C8H3F2NO", "space_group": "P2_12_12_1", "property": "refractive index and optical absorption", "method": {"name": "r²SCAN+rVV10 by independent particles, moved to HSE06's gap, without excitons, local fields, phonons or spin–orbit coupling", "program": "dft", "known_error": "In our tests on three crystals of molecules or rare-gas atoms the refractive index was 6 to 9% too high, partly because their relaxed cells are denser than the measured ones."}, "notes": ["Local fields, which are strong in a molecule or a molecular ion, would lower the index most along its bonds, and can halve the birefringence, though they hardly changed a carbonate's.", "The onsets rest on HSE06's gap, which is too narrow in such crystals, and leave out excitons, which lower a real edge and so take back much of that error, or reverse it. In our two tests, that gap lay 0.3 and 0.4 eV above the measured edge of absorption.", "Coordinates of k are in the reciprocal axes of the conventional cell.", "The remaining notes are on the crystal's structure and ground state.", "In a crystal of molecules, the gap in r²SCAN+rVV10 was typically 35 to 45% narrower than by G₀W₀ in our tests."], "values": {"refractive_index_at_long_wavelengths": 1.79, "electronic_permittivity": 3.21, "refractive_index_at_589_nm": 1.85, "refractive_index_at_589_nm_by_polarisation": {"along a": 1.6, "along b": 1.95, "along c": 1.98}, "birefringence_at_long_wavelengths": 0.333, "birefringence_at_589_nm": 0.376, "abbe_number": 18, "onset_of_direct_absorption_at_1_per_μm_eV": 4.31, "onset_above_band_gap_eV": 0.5, "onset_of_direct_absorption_at_10_per_μm_eV": 4.4, "direct_absorption_at_589_nm_per_μm": 0, "efficiency_of_an_ideal_solar_cell_0.5_μm_thick_by_direct_absorption_percent": 0.1}, "structure": {"cell": {"a": 3.624, "b": 6.138, "c": 28.57}, "sites": [["C", "4a", 0.0493, 0.1104, 0.0507], ["C", "4a", 0.0381, 0.0076, 0.1368], ["C", "4a", 0.1122, 0.8675, 0.1733], ["C", "4a", 0.1267, 0.9623, 0.0901], ["C", "4a", 0.133, 0.3901, 0.6166], ["C", "4a", 0.154, 0.4846, 0.6992], ["C", "4a", 0.2043, 0.2396, 0.582], ["C", "4a", 0.2258, 0.3332, 0.6625], ["H", "4a", 0.0023, 0.5432, 0.6078], ["H", "4a", 0.0422, 0.9115, 0.2089], ["H", "4a", 0.1827, 0.0683, 0.0173], ["O", "4a", 0.151, 0.7693, 0.4464], ["N", "4a", 0.0967, 0.6108, 0.7283], ["F", "4a", 0.1241, 0.6968, 0.353], ["F", "4a", 0.1078, 0.2887, 0.5381]], "relaxed_in": "r²SCAN+rVV10", "starting_structure": "a measured one from the Crystallography Open Database"}, "ground_state": {"method": "r²SCAN+rVV10", "program": "dft", "energy_above_hull_meV_per_atom": 391, "magnetic_order": "none"}, "notes_on_the_results": {"notes": ["Every transition is moved up by 1.26 eV, which makes the least direct gap 3.80 eV, as in HSE06. That is also its band gap.", "The transition across r²SCAN+rVV10's least direct gap, at the zone-boundary point k = (0, 0.5, 0), is weak: its Kane energy 2|p|²/m is 0.03 eV, as a mean over polarisations (0.00 along a, 0.06 along b and 0.02 along c). Several states lie at each end, and the Kane energy is summed over those at one end. The first transition at that point whose mean Kane energy is 1 eV or more lies 0.60 eV higher.", "Direct absorption that is under 1 per μm, but can still matter in a thick piece, begins at the least direct gap of 3.80 eV.", "Some polarisation reaches 1 per μm at 3.99 eV, and at 4.34 eV all of them do, a spread of 0.35 eV. By axis, it is first reached at 4.32 eV along a, 4.34 eV along b and 3.99 eV along c. In between, the strongest absorption falls back to 0.74 per μm, at 4.08 eV.", "Up to 11 eV, the mean ε₂, smoothed by 0.1 eV, has peaks of 6.7 at 4.9 eV, 4.3 at 6.6 eV, 1.2 at 8.5 eV and 3.9 at 9.6 eV.", "The remaining notes are on the crystal's structure and ground state.", "Its volume ends 5% smaller than in the measured structure from which it began. The calculation leaves out thermal and zero-point expansion."]}, "run_times": {"this_property": ["HSE06 single point with band energies (60 atoms, 24 k-points, bands at 4 k-points): 70 s on 32 vCPUs (Intel Xeon).", "r²SCAN+rVV10 single point with independent-particle optics (60 atoms, 32 k-points, 270 bands, k·p interpolation between the k-points): 48 s on 16 vCPUs (AMD EPYC).", "r²SCAN+rVV10 single point with independent-particle optics (60 atoms, 32 k-points, 1 k-point for the optics, 86 empty bands): 65 s on 16 vCPUs (Intel Xeon).", "Together these used 67 vCPU-minutes."]}}